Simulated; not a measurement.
{"formula": "Mg2TeSe", "space_group": "I-42d", "property": "band gap", "method": {"name": "HSE06, without phonons or spin–orbit coupling, but for the values that name the coupling", "program": "dft", "known_error": "In our tests on 150 semiconductors to which it gave 1 to 4 eV, HSE06 missed the measured gap by 0.3 eV on average, and was up to about 1 eV too narrow in ionic ones."}, "notes": ["The change that spin–orbit coupling makes to the gap is from HSE06 made self-consistent with it.", "In our tests on 16 gaps under 4 eV, HSE06 with the coupling was 0.2 eV narrower than measured on average, and it can be 1 eV narrower in an ionic crystal."], "structure": {"cell": {"a": 6.191, "c": 12.314}, "sites": [["Mg", "8d", 0.2774, 0.25, 0.125], ["Te", "4a", 0, 0, 0], ["Se", "4b", 0, 0, 0.5]], "relaxed_in": "r²SCAN+rVV10", "starting_structure": "a calculated one from the Alexandria database"}, "values": {"band_gap_eV": 3.27, "gap_type": "direct", "valence_top_at": "Γ", "conduction_bottom_at": "Γ", "least_direct_gap_eV": 3.27, "band_gap_with_spin_orbit_eV": 3.08, "least_direct_gap_with_spin_orbit_eV": 3.08}, "ground_state": {"method": "r²SCAN+rVV10", "program": "dft", "energy_above_hull_meV_per_atom": 23, "band_gap_eV": 3.0, "band_gap_with_spin_orbit_eV": 2.83, "magnetic_order": "none"}, "notes_on_the_results": {"notes": ["The remaining notes are on the crystal's structure and ground state.", "An estimate puts this formula's other structure higher. It rests on a stored DFT result in the DFT code's r²SCAN, shifted by a fit to the scale of the DFT code's r²SCAN+rVV10. Only the shift depends on a structure that a learned potential relaxed."]}, "run_times": {"this_property": ["HSE06 single point with band energies (8 atoms, 75 k-points, bands at 2 k-points): 50 s on 16 vCPUs (AMD EPYC).", "HSE06 single point (8 atoms, 16 k-points): 13 s on 16 vCPUs (AMD EPYC).", "HSE06+SOC single point (8 atoms, 16 k-points): 44 s on 16 vCPUs (AMD EPYC).", "Together these used 29 vCPU-minutes."]}}